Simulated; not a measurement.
{"material": "amorphous SiO₂/largely crystalline HfO₂ with an oxide layer of 50% Sc and 50% Tc", "family": "dipole layers between amorphous silica and largely crystalline hafnia", "design": {"dopant": "Sc", "codopant": "Tc", "share": 50}, "added_cations_1e14_per_cm2": {"Sc": 3.63, "Tc": 3.63}, "method": "Learned potentials made this structure. NEP89 quenched the two films, and PET-MAD relaxed them, and then, with every mass set to 25 u, melted the middle of the stack at 5000 K, held it at 3200 K for 4.5 ps, cooled it to 1400 K in 9 ps and then to 100 K, and relaxed it. r²SCAN at 500 eV (PAW, Γ point, dipole correction) then relaxed it for up to 12 steps, towards 0.12 eV/Å. Atoms tagged 0 stayed where the potentials put them, and those tagged 2 moved as one body. The undoped stacks' and crystalline oxides' values were calculated beforehand in the DFT code, with the same PAW files. A threshold shift is the vacuum step of a blank, which is the same stack with a layer of HfO₂, less this stack's. In trials with Tc alone, no chain of bonds joined the silica to the hafnia in 8 of 11 cells. The shift of such a cell is that of two separate faces with the oxide between them, and not of a bonded gate stack.", "check_against_measurements": "This method missed its check: for six elements, differences between mean shifts were 0.32 V off, where 0.25 was allowed and predicting no change gives 0.44. That supports a large change's direction, and not its size. The other quantities are unchecked. Measured with Sc alone, in other stacks: −0.05 V for a whole film of its oxide, with fixed charge taken out (Adachi et al., ECS Transactions 11(4), 157, 2007). No measured shift was compared for Tc.", "limits": "There is no silicon channel, gate metal or fixed charge, and the layer was put at the interface by hand. The potentials have no explicit long-range electrostatics. PET-MAD's energies favour large dipoles more than r²SCAN's do, so it probably exaggerates differences between layers. The slab's free faces can set its gap. The melt's height is fixed by an assumed volume for each oxide, which the added thickness mostly repeats.", "note": "This is one small glass. Its step scatters from glass to glass by 0.6 to 1.2 V, depending on the layer, so only the mean of many is a prediction. A state's shares are as the DFT code divides it among the atoms, and another division would give other shares.", "zero_of_the_shifts": "The blank only adds HfO₂ to HfO₂, which should shift nothing, yet its vacuum step lies 0.26 ± 0.05 V from that of the stack with no layer, for an unknown cause. So the zero of these shifts is unsure by about that much, and those from the blank were mostly more negative than the measured ones. This layer's mean shift is negative from the blank and positive from the stack with no layer, so the calculation doesn't show which way it moves a threshold.", "threshold_shift_of_all_cells_V": {"mean": -0.241, "standard_error": 0.084, "cells": 105, "mean_from_the_stack_with_no_layer": 0.039}, "r2SCAN": {"vacuum_step_hafnia_less_silica_eV": -1.271, "slab_gap_eV": 0.983, "highest_filled_state_shares": {"O": 0.94, "Si": 0.04, "Hf": 0.0, "Tc": 0.0, "Sc": 0.01}, "lowest_empty_state_shares": {"O": 0.48, "Si": 0.01, "Hf": 0.01, "Tc": 0.49, "Sc": 0.0}, "threshold_shift_V": -0.569, "largest_force_left_eV_per_angstrom": 0.201, "dopants": {"Sc": {"effective_coordination_number": 5.24, "oxygen_bond_angstrom": 2.091, "share_of_its_oxygens_on_Si": 0.23, "share_of_its_oxygens_on_Hf": 0.68}, "Tc": {"effective_coordination_number": 4.17, "oxygen_bond_angstrom": 1.746, "share_of_its_oxygens_on_Si": 0.17, "share_of_its_oxygens_on_Hf": 0.44}}, "Si_O_Si_bridges": 43, "oxygens_on_one_Si": 10, "O_O_bonds": 0}, "structure_from_the_learned_potentials": {"cell_angstrom": [10.5, 10.5, 31.0], "elements": "O Si O Si O O Si Si O Si O Si O O O O Si O O O O Si Si O O O Si O O O O O Si O O O O Si O O O O Si O O Si Si Si O O O Si O O Si O O O O O O Si Si O O O O O Si Si Si Si O Hf O O Hf O O O Hf Hf O O O Hf O Hf O Hf O O Hf O O O O Hf O O O O O Hf Hf O O Hf Hf O O Hf Hf O Hf O O Hf O O O O O O O O Hf O Hf O Hf O O O O O O Hf O O O Hf Hf Hf O O O Tc Sc O O O O O Tc O O Tc Tc O O O O O O Sc Sc O O O O Sc", "tags": "0011100001111100010101111001100101010111011010111111001101100000000000111122222221121211112122221211111121212222222221211112222111221212111121111111111111111111111111111111", "positions_angstrom": [[10.264, 2.8, 5.705], [2.263, 7.018, 7.25], [3.939, 6.015, 12.882], [8.978, 9.115, 14.717], [3.651, 7.935, 11.246], [3.798, 2.827, 8.494], [10.419, 5.594, 7.745], [8.931, 3.667, 6.214], [3.517, 6.931, 6.246], [3.791, 7.684, 12.869], [5.055, 1.454, 10.38], [3.801, 2.438, 10.135], [7.122, 4.676, 12.218], [6.053, 9.63, 11.33], [2.628, 7.058, 8.83], [5.298, 7.05, 8.07], [6.586, 6.3, 8.663], [2.479, 8.193, 13.688], [7.691, 7.498, 8.728], [8.816, 6.325, 10.761], [1.378, 5.684, 7.066], [1.572, 9.502, 14.172], [6.508, 8.788, 12.655], [9.255, 2.695, 10.258], [0.267, 0.247, 11.124], [4.754, 1.205, 6.553], [3.985, 2.627, 6.89], [7.623, 0.732, 10.204], [2.019, 0.186, 13.079], [5.816, 10.239, 8.524], [1.142, 0.468, 6.335], [5.098, 8.463, 13.442], [9.658, 3.0, 8.775], [7.745, 9.406, 13.572], [2.437, 2.69, 6.342], [2.054, 4.278, 13.14], [10.167, 6.987, 8.522], [7.326, 6.017, 11.379], [3.835, 3.793, 11.115], [7.004, 7.307, 12.252], [7.506, 3.908, 5.428], [1.194, 8.255, 10.741], [6.131, 0.236, 10.084], [3.308, 9.922, 7.645], [1.583, 4.104, 17.373], [5.055, 7.336, 6.483], [0.367, 9.475, 10.112], [9.039, 7.421, 9.581], [6.292, 5.795, 10.152], [7.803, 2.226, 13.054], [9.352, 8.929, 10.05], [3.081, 4.942, 11.994], [1.452, 8.335, 6.742], [1.031, 9.946, 8.742], [2.428, 7.276, 10.404], [2.498, 1.629, 10.758], [5.306, 8.948, 6.26], [2.127, 5.796, 11.01], [7.657, 4.419, 14.766], [5.923, 6.235, 5.618], [10.247, 4.506, 8.927], [1.723, 9.815, 7.32], [6.281, 4.722, 6.189], [6.855, 5.044, 7.678], [4.933, 3.802, 6.261], [8.547, 2.899, 7.597], [9.44, 5.187, 6.524], [0.447, 2.175, 8.19], [0.943, 2.064, 6.621], [4.836, 10.209, 7.218], [1.447, 1.141, 11.904], [7.891, 3.78, 13.3], [0.489, 2.291, 12.491], [0.432, 9.117, 20.179], [0.684, 6.315, 25.509], [0.678, 8.757, 25.57], [9.433, 2.369, 25.148], [2.429, 6.364, 23.55], [4.179, 6.314, 25.507], [2.43, 1.117, 23.566], [2.429, 7.61, 25.139], [7.962, 3.702, 19.274], [5.918, 0.173, 19.943], [9.43, 9.089, 23.757], [5.493, 5.379, 19.489], [5.932, 2.369, 25.148], [2.348, 4.722, 19.922], [6.142, 1.531, 21.407], [2.354, 9.974, 19.928], [0.932, 3.244, 19.322], [5.927, 6.368, 23.55], [4.266, 2.362, 21.631], [0.682, 4.952, 24.032], [2.43, 3.835, 23.751], [7.681, 8.757, 25.572], [0.681, 3.514, 25.567], [7.681, 10.47, 21.906], [9.43, 7.613, 25.141], [7.995, 2.517, 21.249], [6.06, 8.396, 21.33], [9.774, 4.427, 19.876], [0.614, 2.237, 21.029], [4.282, 5.086, 21.821], [2.371, 6.12, 21.361], [4.18, 10.204, 24.048], [0.601, 10.283, 21.9], [9.433, 6.365, 23.553], [9.442, 0.426, 17.732], [7.682, 10.205, 24.051], [5.932, 3.84, 23.753], [7.682, 1.072, 25.525], [2.431, 2.367, 25.148], [0.68, 10.204, 24.049], [9.434, 3.835, 23.749], [7.684, 4.951, 24.03], [0.684, 1.07, 25.525], [4.179, 8.755, 25.569], [9.448, 1.207, 21.519], [4.182, 1.069, 25.524], [4.102, 10.339, 21.927], [0.656, 1.581, 18.001], [2.773, 2.26, 19.562], [7.148, 7.006, 19.565], [5.932, 9.093, 23.761], [7.684, 3.514, 25.563], [5.931, 1.121, 23.566], [5.93, 7.611, 25.139], [7.535, 9.939, 18.122], [7.524, 9.11, 20.166], [1.006, 7.267, 20.521], [4.18, 4.951, 24.032], [2.43, 9.09, 23.758], [7.64, 5.407, 21.792], [9.431, 1.116, 23.567], [0.387, 9.472, 18.157], [7.679, 6.317, 25.503], [8.609, 2.172, 18.352], [4.165, 3.669, 20.116], [0.688, 5.168, 22.024], [8.748, 7.609, 15.335], [4.18, 3.512, 25.564], [8.561, 5.7, 15.922], [4.275, 9.298, 20.261], [5.931, 6.412, 21.366], [9.292, 0.002, 19.868], [3.024, 1.843, 16.446], [0.572, 2.581, 15.028], [3.095, 3.533, 16.722], [8.837, 1.392, 11.542], [8.289, 4.896, 17.659], [4.343, 3.836, 17.867], [5.628, 8.537, 18.662], [4.113, 10.313, 18.1], [6.056, 2.965, 19.856], [5.834, 10.446, 17.524], [6.533, 6.524, 16.758], [9.495, 4.195, 12.952], [0.477, 3.793, 13.889], [5.713, 6.756, 18.242], [4.061, 6.718, 17.87], [10.458, 5.086, 15.061], [3.845, 7.414, 20.739], [9.024, 10.27, 15.871], [1.881, 9.921, 15.692], [10.456, 9.188, 13.955], [2.488, 1.147, 21.384], [9.573, 6.092, 21.294], [9.15, 8.084, 20.77], [3.476, 4.35, 15.312], [5.788, 9.734, 16.02], [6.038, 1.581, 17.256], [2.06, 0.105, 17.549]]}, "structure_after_r2SCAN": {"cell_angstrom": [10.5, 10.5, 31.0], "elements": "O Si O Si O O Si Si O Si O Si O O O O Si O O O O Si Si O O O Si O O O O O Si O O O O Si O O O O Si O O Si Si Si O O O Si O O Si O O O O O O Si Si O O O O O Si Si Si Si O Hf O O Hf O O O Hf Hf O O O Hf O Hf O Hf O O Hf O O O O Hf O O O O O Hf Hf O O Hf Hf O O Hf Hf O Hf O O Hf O O O O O O O O Hf O Hf O Hf O O O O O O Hf O O O Hf Hf Hf O O O Tc Sc O O O O O Tc O O Tc Tc O O O O O O Sc Sc O O O O Sc", "tags": "0011100001111100010101111001100101010111011010111111001101100000000000111122222221121211112122221211111121212222222221211112222111221212111121111111111111111111111111111111", "positions_angstrom": [[10.264, 2.8, 5.705], [2.263, 7.018, 7.25], [4.271, 5.984, 12.716], [9.282, 9.084, 14.408], [3.863, 7.913, 11.096], [3.798, 2.827, 8.494], [10.419, 5.594, 7.745], [8.931, 3.667, 6.214], [3.517, 6.931, 6.246], [4.06, 7.634, 12.706], [5.231, 1.515, 10.362], [3.914, 2.407, 10.086], [7.251, 4.578, 12.142], [6.255, 9.655, 11.236], [2.628, 7.058, 8.83], [5.298, 7.05, 8.07], [6.586, 6.3, 8.663], [2.693, 8.018, 13.474], [7.691, 7.498, 8.728], [8.853, 6.255, 10.702], [1.378, 5.684, 7.066], [1.841, 9.362, 13.892], [6.708, 8.78, 12.528], [9.34, 2.65, 10.283], [0.355, 0.255, 11.099], [4.754, 1.205, 6.553], [3.985, 2.627, 6.89], [7.743, 0.713, 9.932], [2.291, 0.044, 12.818], [5.816, 10.239, 8.524], [1.142, 0.468, 6.335], [5.289, 8.5, 13.309], [9.658, 3.0, 8.775], [8.05, 9.396, 13.274], [2.437, 2.69, 6.342], [2.303, 4.388, 13.232], [10.167, 6.987, 8.522], [7.38, 5.943, 11.338], [3.883, 3.716, 11.104], [7.106, 7.25, 12.205], [7.506, 3.908, 5.428], [1.337, 8.281, 10.772], [6.234, 0.264, 10.004], [3.308, 9.922, 7.645], [2.278, 3.918, 16.761], [5.055, 7.336, 6.483], [0.44, 9.436, 10.127], [9.046, 7.406, 9.577], [6.301, 5.77, 10.146], [7.928, 2.087, 12.903], [9.426, 8.875, 10.132], [3.267, 4.938, 11.971], [1.452, 8.335, 6.742], [1.031, 9.946, 8.742], [2.543, 7.278, 10.399], [2.659, 1.468, 10.544], [5.306, 8.948, 6.26], [2.266, 5.813, 11.049], [7.974, 4.268, 14.612], [5.923, 6.235, 5.618], [10.247, 4.506, 8.927], [1.723, 9.815, 7.32], [6.281, 4.722, 6.189], [6.855, 5.044, 7.678], [4.933, 3.802, 6.261], [8.547, 2.899, 7.597], [9.44, 5.187, 6.524], [0.447, 2.175, 8.19], [0.943, 2.064, 6.621], [4.836, 10.209, 7.218], [1.668, 1.067, 11.749], [8.074, 3.636, 13.142], [0.993, 2.366, 12.379], [0.964, 8.89, 19.612], [1.25, 6.021, 24.908], [1.245, 8.463, 24.969], [10.0, 2.075, 24.546], [2.996, 6.07, 22.949], [4.746, 6.02, 24.906], [2.997, 0.823, 22.965], [2.996, 7.316, 24.538], [8.43, 3.663, 18.997], [6.435, -0.128, 19.324], [9.996, 8.795, 23.156], [6.024, 5.078, 18.917], [6.499, 2.075, 24.547], [2.906, 4.472, 19.328], [6.632, 1.244, 20.861], [2.922, 9.712, 19.29], [1.438, 3.077, 18.733], [6.494, 6.074, 22.948], [4.762, 2.09, 21.051], [1.249, 4.657, 23.431], [2.997, 3.541, 23.149], [8.248, 8.463, 24.971], [1.248, 3.219, 24.965], [8.216, 10.209, 21.327], [9.997, 7.319, 24.539], [8.456, 2.307, 20.917], [6.586, 8.16, 20.748], [10.37, 4.305, 19.34], [1.139, 2.036, 20.439], [4.826, 4.814, 21.239], [2.941, 5.834, 20.789], [4.747, 9.909, 23.447], [1.164, 10.059, 21.294], [10.0, 6.071, 22.952], [9.924, 0.351, 17.31], [8.248, 9.911, 23.449], [6.499, 3.545, 23.152], [8.248, 0.777, 24.924], [2.998, 2.072, 24.547], [1.247, 9.909, 23.448], [10.001, 3.541, 23.147], [8.251, 4.657, 23.428], [1.251, 0.776, 24.924], [4.745, 8.461, 24.967], [9.97, 1.055, 20.941], [4.748, 0.775, 24.922], [4.656, 10.085, 21.337], [1.148, 1.466, 17.418], [3.252, 1.982, 18.972], [7.346, 6.978, 18.804], [6.498, 8.799, 23.159], [8.251, 3.22, 24.962], [6.498, 0.827, 22.965], [6.496, 7.317, 24.538], [8.04, 9.568, 17.646], [8.109, 8.906, 19.65], [1.588, 7.065, 20.056], [4.747, 4.657, 23.43], [2.996, 8.796, 23.156], [8.188, 5.134, 20.916], [9.998, 0.822, 22.966], [0.856, 9.379, 17.656], [8.246, 6.022, 24.902], [9.24, 2.08, 18.185], [4.699, 3.376, 19.508], [1.286, 4.866, 21.434], [9.029, 7.622, 15.077], [4.747, 3.218, 24.963], [8.742, 5.714, 15.676], [4.811, 9.019, 19.699], [6.42, 6.168, 20.716], [9.806, -0.221, 19.372], [3.466, 1.649, 15.699], [0.665, 2.58, 14.872], [3.773, 3.277, 16.125], [8.864, 1.192, 11.387], [8.649, 4.883, 17.393], [4.996, 3.287, 17.338], [5.447, 8.255, 17.747], [4.733, 10.556, 17.475], [6.604, 2.664, 19.366], [6.438, 10.376, 17.024], [6.761, 6.379, 16.115], [9.684, 4.003, 12.73], [0.664, 3.767, 13.71], [5.921, 6.536, 17.618], [4.384, 5.917, 17.263], [10.634, 5.081, 14.788], [4.438, 7.101, 20.081], [9.392, 10.319, 15.455], [2.229, 9.782, 15.373], [10.74, 9.072, 13.636], [2.999, 0.907, 20.791], [10.215, 5.87, 20.711], [9.686, 7.771, 20.053], [4.363, 4.091, 14.788], [6.361, 9.635, 15.532], [6.974, 1.426, 16.703], [2.582, 0.044, 17.137]]}, "run_times": ["melt and quench of 2 cells with the learned potential PET-MAD, 64 runs (172 atoms): 2,296 to 7,483 s each on 4 vCPUs (AMD EPYC, Intel Xeon).", "r²SCAN relaxation, 128 runs (172 atoms): 174 to 1,281 s each on 16 vCPUs (AMD EPYC, Intel Xeon).", "HSE06 single point, 4 runs (172 atoms): 741 to 2,002 s each on 16 vCPUs (AMD EPYC, Intel Xeon)."]}